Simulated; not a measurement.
{"formula": "Rb3Ac3ZrO8", "space_group": "R-3m", "property": "spin–orbit splittings at the band edges", "method": {"name": "r²SCAN with spin–orbit coupling", "program": "dft", "known_error": "In our tests on 11 semiconductors with no atom heavier than tellurium, r²SCAN's split-off energies were typically 5% under the measured ones (in Carrier and Wei, arXiv:cond-mat/0403409), while its gaps are usually too narrow, and its spin splittings have had only one test against measurement (Sakano et al., arXiv:1205.3005)."}, "notes": ["The bands, and so the gap, were made self-consistent with spin–orbit coupling, with no atom moved.", "The crystal has an inversion, which with time reversal keeps every level twofold, so no band's spins are split.", "The remaining notes are on the crystal's structure and ground state.", "The gap in r²SCAN is typically 20 to 30% too narrow, by our tests.", "With spin–orbit coupling a gap in r²SCAN is usually too narrow, so it needn't be nearer the real one than the gap without."], "structure": {"cell": {"a": 7.437, "c": 19.804}, "sites": [["Rb", "9d", 0.5, 0, 0.5], ["Ac", "9e", 0.5, 0, 0], ["Zr", "3a", 0, 0, 0], ["O", "6c", 0, 0, 0.2707], ["O", "18h", 0.1444, 0.8556, 0.0558]], "relaxed_in": "r²SCAN", "starting_structure": "a calculated one from the Alexandria database"}, "values": {"r²SCAN_gap_without_the_coupling_eV": 3.1, "r²SCAN_gap_with_the_coupling_eV": 2.83, "valence_top_at": "Γ", "conduction_bottom_at": "Γ", "valence_spin_splitting_meV": 0, "valence_spin_splitting_coefficient_α_eV_Å": 0, "conduction_spin_splitting_meV": 0, "conduction_spin_splitting_coefficient_α_eV_Å": 0}, "ground_state": {"method": "r²SCAN", "program": "dft", "energy_above_hull_meV_per_atom": 64, "magnetic_order": "none"}, "notes_on_the_results": {"notes": ["Without the coupling, neither edge is a threefold level that lies clear of the other bands, so no split-off energy is given."]}, "run_times": {"this_property": ["r²SCAN+SOC single point with band energies (15 atoms, 3×3×3 k-mesh, with a search for the band edges over many further k-points): 2.5 min on 16 vCPUs (Intel Xeon)."]}}